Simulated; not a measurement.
{"formula": "Sc2CuGa3", "space_group": "Fmmm", "property": "relaxed structure and formation energy", "method": {"name": "r²SCAN", "program": "dft", "known_error": "On alloys and other crystals with few anions or none in our tests, it missed measured formation enthalpies by 0.05 eV per atom and volumes by 1.5% on average. Its competing phases and elements may have used any of our builds. Put on one zero, their energies agreed within 0.13 meV per atom in nine of ten, but about one magnetic run in fifty ended in another state."}, "notes": ["A learned potential took the relaxation's first steps, and DFT finished it. No distortion of lower symmetry was looked for, except any that an order of spins or orbitals brings, so the crystal may be unstable against one.", "The hull is built from a list of measured and predicted phases of these elements, in the same method. Most of those were relaxed by a learned potential and then loosely by DFT, which in a few left the potential's cell as it was.", "In our tests the cohesive energies of 22 transition metals missed by 0.4 eV per atom on average, and a compound carries its elements' errors in proportion.", "The states at the Fermi level are averaged over about 0.1 eV.", "A label such as Sc1 counts that element's sites, in the structure's order.", "The formation energy is relative to hcp Sc (ferromagnetic in r²SCAN, unlike the real metal; the moments lower that metal by about 40 meV per Sc atom), fcc Cu and α-Ga."], "caution": "Some of these results are doubtful; see the notes after them.", "structure": {"cell": {"a": 6.571, "b": 8.463, "c": 14.695}, "sites": [["Sc", "8f", 0.25, 0.25, 0.25], ["Sc", "8g", 0.2471, 0, 0], ["Cu", "8i", 0, 0, 0.1678], ["Ga", "8i", 0, 0, 0.3308], ["Ga", "16m", 0, 0.2451, 0.085]], "relaxed_in": "r²SCAN", "before_relaxation": {"source": "a calculated one from the Alexandria database", "space_group": "Fmmm", "cell": {"a": 6.546, "b": 8.576, "c": 14.87}, "sites": [["Sc", "8f", 0.25, 0.25, 0.25], ["Sc", "8g", 0.2475, 0, 0], ["Cu", "8i", 0, 0, 0.1674], ["Ga", "8i", 0, 0, 0.3304], ["Ga", "16m", 0, 0.2449, 0.0851]]}}, "values": {"formation_energy_eV_per_atom": -0.602, "energy_above_hull_meV_per_atom": 27, "cohesive_energy_eV_per_atom": 4.01, "band_gap_eV": 0.0, "states_at_fermi_level_per_eV_per_atom": 0.6, "unenhanced_sommerfeld_coefficient_mJ_per_K2_per_mol_of_atoms": 1.42, "density_g_per_cm3": 5.9, "volume_Å3_per_atom": 17.02, "magnetic_order": "none", "kind_of_order_is_decided_in_this_method": false, "list_of_orders": [{"order": "parallel spins", "energy_meV_per_magnetic_atom": -1.0}, {"order": "no moments", "energy_meV_per_magnetic_atom": 0}], "dimensions_of_bonding": 3, "is_polar": false, "nearest_neighbours_Å": {"Cu–Ga": 2.4, "Sc–Ga": 2.92}, "neighbours": {"Sc1": "8 Ga at 2.93 Å, 4 Cu at 2.94 Å and 2 Sc at 3.29 Å", "Sc2": "10 Ga (4 at 2.92, 2 at 2.99 and 4 at 3.00 Å), 2 Cu at 2.95 Å and 2 Sc at 3.25 and 3.32 Å", "Cu": "3 Ga at 2.40 Å and 6 Sc (4 at 2.94 and 2 at 2.95 Å)", "Ga1": "1 Cu at 2.40 Å, 2 Ga at 2.49 Å and 6 Sc (4 at 2.93 and 2 at 2.99 Å)", "Ga2": "1 Cu at 2.40 Å, 2 Ga at 2.49 and 2.50 Å and 6 Sc (2 at 2.92, 2 at 2.93 and 2 at 3.00 Å)"}, "lowest_mixture_of_other_formulas": [{"formula": "Sc3CuGa5", "space_group": "P-62m", "share_of_atoms": 0.75, "formation_energy_eV_per_atom": -0.627, "structure_is_by_analogy": true}, {"formula": "ScCuGa", "space_group": "Imm2", "share_of_atoms": 0.25, "formation_energy_eV_per_atom": -0.561, "structure_is_from": "Alexandria"}], "energy_above_that_mixture_meV_per_atom": 9}, "notes_on_the_results": {"notes": ["The crystal lies 27 meV per atom above another structure of this formula, one built by analogy with a form of Lu₂CuGa₃, in space group P3m1. That structure has a formation energy of −0.629 eV per atom and 17.2 Å³ per atom, and is listed with 6 atoms in its primitive cell. On its own mesh of k-points, that structure's gap is zero in r²SCAN.", "The magnetic order is undecided, since the lowest states are too close to rank with confidence. One of them has a net moment of 0.3 μB per formula unit, and the values are for another.", "This is the lowest state found from eight collinear starts. The list's distances and energies, per Sc, are from rougher runs with fewer k-points, on the structure relaxed from parallel spins. The differences below zero are too small for those runs to tell, and the lowest had no final run."]}, "run_times": {"relaxation_and_ground_state": ["The learned potential PET-MAD, first guess at the structure, which DFT may not use (12 atoms): 13 s on 4 vCPUs (AMD EPYC).", "r²SCAN single point, 8 runs (12 atoms): from 11 s (189 k-points, light settings) to 61 s (189 k-points, spin-polarised, light settings) on 4 vCPUs (AMD EPYC), summing to 3.9 min.", "r²SCAN single point, 4 runs: from 12 s (12 atoms, 504 k-points) to 72 s (24 atoms, 96 k-points, spin-polarised, light settings) on 16 vCPUs (AMD EPYC), summing to 2.5 min.", "r²SCAN relaxation (12 atoms, 189 k-points, 5 steps): 10 s on 16 vCPUs (AMD EPYC).", "r²SCAN single point with band energies (12 atoms, 240 k-points, bands at 195 k-points): 16 s on 16 vCPUs (AMD EPYC).", "Together these used 64 vCPU-minutes."]}}